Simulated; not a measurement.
{"step": "Ni(CH2CHCH2)(Cp)* → Ni(CH2CHCH)(Cp)* + H*", "covered_by": "H*, 6 in the cell, or 5.2 a nm²", "abbreviations": {"Cp": "cyclopentadienyl, C5H5"}, "face": "NiSi₂(111)", "about": "Part of a network of reactions for the thermal atomic layer deposition of NiSi2 on itself. The slab was cut from the crystal at rev-vdW-DF2's lattice (a = 5.437 Å), and is 10.9 Å thick, with its lowest 50% of atoms held and Si outermost. In rev-vdW-DF2 it had the lowest surface energy of 18 endings of 9 low-index faces that aren't polar, each in its smallest cell, at chemical potentials midway between those of the film's equilibria with its two neighbouring solids. In rev-vdW-DF2's tests of this slab with Cl, CO and an adatom, a finer k-mesh than the energies' moved an energy of adsorption by up to 0.02 eV (2.5%), a wider cell (where the site was the same) by 0.009 eV (1.1%), and more held layers by 0.01 eV (1.2%), where the percentages are of those energies' mean size.", "method": "Plane-wave PAW DFT in our DFT code. rev-vdW-DF2 made the structures and vibrations, from starts that learned potentials proposed, and r²SCAN+rVV10, optB88-vdW and RPBE are single points on those structures. optB88-vdW is close kin to rev-vdW-DF2, so their agreement shows little. RPBE has no dispersion, so it binds large fragments too weakly, to the slab and to each other. A star marks what is adsorbed. Energies are electronic, with no zero-point energy unless they say so. PET-MAD ran with D3 dispersion. The slab is Ni36Si72, with its lowest 54 atoms held, in a cell of 1.15 nm² by 30 Å, with a dipole correction. Its k-mesh is 2×2 shifted for structures and 3×3 shifted for energies, which are extrapolated from a Gaussian smearing of 0.2 eV. Each energy had a search for lower electronic states. rev-vdW-DF2's also tested for a magnet, and the other methods have spin only where it found one. In a bond or a structure the slab's atoms are marked (s) and the layer's (l), and z is from the slab's highest atom under the layer alone. Atoms count as bonded within 1.22 times the sum of their covalent radii plus 0.1 Å, and hollows of different stacking aren't told apart. Wavenumbers are with the slab held still, so by the reduced mass the stretch of a bond to one of its atoms is too low, by up to about half where that atom is much the lighter. The layer is held still too, so the stretch of a heavy atom's bond to one of its light atoms can be several times too low. The layer's copies are spectators, and whatever the equation names is added to them. Every structure has that same count, which stay whole on the slab but are arranged anew, and its energy is taken against the layer alone, as its own search arranged it, which needn't be the lowest way. What is added can squeeze the spectators into the rest of a small cell, which can cost more than on a wide face at this coverage. Only a metal atom that is added, bare or in a complex, may bond to spectators, and not if one of its ligands is their like. Any other bond to one counts as another species, and so as another step. Whether such a layer would form, or last at a process's temperature, isn't tested here. Each reactant and product is at its lowest found, in a cell of its own with the whole layer. But Ni(CH2CHCH2)(Cp)* was sought by landing the free molecule, so a lower form may lie behind a barrier. A path may pass through such a form, and the values still count from the given one.", "the_layer_alone_in_rev-vdW-DF2": {"copies_by_their_bonds": {"H to 1 Si": 6}}, "search": "The learned potential PET-MAD began 18 scans and 40 guesses with the bonds half made, tried tops in 64 further arrangements of the spectators, and refined the lowest. DFT tried 3 of its lowest paths, and a lower one may exist. Moves between sites, of the spectators too, are taken to be faster than the step.", "known_errors": ["Against 15 barriers of small molecules on Ru, Rh, Ir and NiAl, derived from measurements (three are those of functionals that match molecular beams, one of them RPBE), the mean absolute error was 0.41 eV (46% of the mean size) in rev-vdW-DF2, 0.50 (55%) in r²SCAN+rVV10, 0.35 (39%) in optB88-vdW and 0.16 (18%) in RPBE. On average rev-vdW-DF2 put the 7 from the gas 0.56 eV (77%) too low, the 5 splittings on the surface 0.29 eV (31%) too low and the 3 recombinations 0.28 eV (22%) too high. In rev-vdW-DF2, 29 differences between them of over 0.2 eV (0.87 on average) were 58% off, and 86% had the right sign. So rev-vdW-DF2 missed our pass mark (0.2 eV and 25%, with differences under 50% off and 85% right in sign). RPBE met it. Trends between faces are barely tested. No measured case had a halogen, a precursor or a large ligand, or was on Mo or a silicide.", "In all 26 whole reactions that were checked against tabulated enthalpies (of metal halides, carbonyls and RuO₄), all four methods put the way from the gaseous precursor to the film too far uphill, by a mean 1.6 to 1.9 eV a molecule (47% to 57% of the mean size). Their spread doesn't show this error, and how it's shared among the steps is unknown.", "That check is of clean faces. Among spectators only two values were checked, water's binding among O on Ru and CO's barrier to burning among O on Rh (with 0.44 of a layer, against the measured 0.5), and the mean absolute error was 0.18 eV (20% of the mean size) in rev-vdW-DF2, 0.33 (37%) in r²SCAN+rVV10, 0.18 (21%) in optB88-vdW and 0.27 (30%) in RPBE. These are too few for a pass.", "A lower arrangement may exist. A fragment that is no step's reactant has seldom had such a start.", "Of 161 random states and tops on covered faces, a search twice as long from another seed found one lower by over 0.1 eV for 29 (18%), by 1.12 eV at most, and only a higher one for 25. It found one for 1 of the 2 that had none.", "In 14 random cases with no spin in the narrower cells, VASP's r²SCAN+rVV10 gave the saddles' heights over their two ends within 0.008 eV of this program's on average (1.0% of their mean size), and 0.04 eV at worst."], "outcome": "The top is a saddle that was converged on DFT's forces, with a negative curvature along its mode. DFT relaxations from its two sides gave the structures before and after it. Those could stop at 0.05 eV/Å, so either may be a shelf and no true minimum.", "top_above_the_reactants_eV": {"covered": {"rev-vdW-DF2": 1.22, "r²SCAN+rVV10": 1.25, "optB88-vdW": 1.22, "RPBE": 1.21, "range": "0.04 eV, 3% of their mean size (0.03 eV without RPBE)"}, "clean": {"rev-vdW-DF2": 1.29, "r²SCAN+rVV10": 1.35, "optB88-vdW": 1.36, "RPBE": 1.41}}, "top_above_the_free_molecule_eV": {"covered": {"rev-vdW-DF2": -0.33, "r²SCAN+rVV10": -0.51, "optB88-vdW": -0.45, "RPBE": 1.04, "range": "1.55 eV, 266% of their mean size (0.18 eV without RPBE)", "signs": "differ, but only by RPBE's"}, "clean": {"rev-vdW-DF2": -0.43, "r²SCAN+rVV10": -0.59, "optB88-vdW": -0.48, "RPBE": 0.96}}, "rise_of_the_top_from_the_clean_face_eV": {"rev-vdW-DF2": 0.1, "r²SCAN+rVV10": 0.08, "optB88-vdW": 0.03, "RPBE": 0.08, "range": "0.07 eV, of values near zero (0.07 eV without RPBE)", "signs": "too near zero to tell"}, "entrance": "PET-MAD pressed the molecule through the layer onto the slab and lifted it off in several ways, and DFT relaxed only the highest point of the lowest one or two, with the height of its centre held and springs that keep its bonds from stretching far, which can raise it. A point whose layer then moved by over 0.8 Å is passed over, so the easiest way in may be lower. It lay 3.4 Å from the slab, and at -0.36 eV against the free molecule in rev-vdW-DF2. So no clear barrier over the gas was seen, but the potential may hide one further in.", "rates": {"about": "By transition-state theory, at kT/h over the highest in free energy of the top and the two sides, with no tunnelling, diffusion or count of equivalent paths. Where two fragments meet, a constant is per site, and is to be multiplied by both coverages. The adsorbate's atoms vibrate harmonically on a rigid slab, with imaginary modes and those under 50 cm⁻¹ raised to that, which understates the entropy of what is loosely bound. They leave out the layer's own vibrations and the entropy of its arrangements. The products apart have no energy here, so no rise to them is counted.", "°C": [200, 300, 400], "forward": {"rev-vdW-DF2_zero_point_change_to_the_top_eV": -0.21, "rev-vdW-DF2_prefactor_over_the_top_at_300_°C_per_s": "1.1e+13", "log10_rate_constant_per_s": {"rev-vdW-DF2": [2.2, 4.2, 5.6], "r²SCAN+rVV10": [1.9, 3.9, 5.3], "optB88-vdW": [2.2, 4.2, 5.6], "RPBE": [2.3, 4.3, 5.6], "range": [0.4, 0.4, 0.3], "range_without_RPBE": [0.3, 0.3, 0.3]}}, "from_the_gas": {"about": "Of an ideal gas that is trapped at every collision, and then either leaves or takes this step, on 15 sites a nm². It assumes a free way to where the path begins, which may be a ready hole in the layer, so the real chance may be orders of magnitude lower.", "collisions_per_site_and_s_at_10_Pa": [6300.0, 5700.0, 5300.0], "log10_chance_per_collision_if_the_way_in_is_free": {"rev-vdW-DF2": [-0.6, -1.2, -1.7], "r²SCAN+rVV10": [0.0, -0.1, -0.5], "optB88-vdW": [-0.1, -0.4, -0.9], "RPBE": [-15.0, -13.2, -11.9], "range": [15.0, 13.1, 11.4], "range_without_RPBE": [0.6, 1.1, 1.2]}}}, "in_rev-vdW-DF2": {"apart": {"Ni(CH2CHCH2)(Cp)*": "Ni to 1 Si; C to 1 Si", "H*": "H to 1 Si"}, "along_the_path": {"before": {"eV_against_the_top_on_the_structures_mesh": -0.6, "parting_C2–H4_Å": 1.16, "bonded": "Ni to 1 Si; C to 1 Si"}, "top": {"eV_against_the_top_on_the_structures_mesh": 0.0, "parting_C2–H4_Å": 1.51, "bonded": "Ni to 1 Si; H to 1 Si; C to 1 Si"}, "after": {"eV_against_the_top_on_the_structures_mesh": -0.39, "parting_C2–H4_Å": 2.72, "bonded": "Ni to 1 Si; H to 1 Si; C to 1 Si"}}, "at_the_top": {"bonds_to_the_slab_Å": {"Ni1–Si(s)": [2.24], "H4–Si(s)": [1.67], "C7–Si(s)": [2.0]}, "own_bonds_Å": {"Ni1–C2": 1.92, "C2–C5": 1.39, "C5–C7": 1.45, "Ni1–C10": 2.12, "Ni1–C12": 2.14, "C10–C12": 1.41, "Ni1–C14": 2.11, "C12–C14": 1.43, "Ni1–C16": 2.16, "C14–C16": 1.43, "Ni1–C18": 2.13, "C10–C18": 1.45, "C16–C18": 1.41}, "bader_charge_e": -0.76, "bader_charges_e": {"Ni1": 0.33, "C2": -0.24, "C5": -0.02, "C7": -0.51, "C10": -0.1, "C12": -0.09, "C14": -0.12, "C16": -0.09, "C18": -0.1}, "work_function_eV": {"the_layer_alone": 4.86, "with_it": 4.29}, "moment_of_the_cell_μB": 0.2, "wavenumbers_cm-1": "701i 37 62 84 99 101 135 156 191 256 262 298 332 387 424 487 505 550 566 602 714 761 772 775 811 812 823 826 874 882 979 984 1009 1023 1035 1040 1056 1113 1128 1189 1241 1265 1326 1331 1379 1397 1424 1450 2936 2950 2985 3010 3131 3134 3145 3147 3155", "to_the_nearest_spectators_Å": ["H15–H(l) 2.27", "H15–H(l) 2.30", "H9–H(l) 2.60"], "structure_Å": "Ni1 0.00 0.00 2.33; C2 1.52 1.15 2.54; H3 1.32 2.03 3.18; H4 1.63 2.08 1.35; C5 2.84 0.74 2.55; H6 3.62 1.45 2.89; C7 3.32 -0.49 1.95; H8 4.31 -0.82 2.31; H9 2.59 -1.31 2.00; C10 0.08 -0.93 4.23; H11 1.00 -1.10 4.78; C12 -0.53 -1.82 3.32; H13 -0.16 -2.80 3.02; C14 -1.69 -1.17 2.79; H15 -2.38 -1.59 2.07; C16 -1.84 0.10 3.45; H17 -2.63 0.82 3.26; C18 -0.74 0.26 4.31; H19 -0.52 1.13 4.92; Si(s) -0.14 -0.30 0.12; Si(s) 1.69 2.98 -0.06; Si(s) 3.62 -0.35 -0.03; H(l) -2.13 -3.77 1.48; H(l) -4.17 -0.27 1.48; H(l) 1.74 -3.71 1.49"}}, "notes": ["The two faces' tops are bound in unlike ways, so their difference includes a change of path."], "run_times": ["a search for a fragment's layers with the learned potential PET-MAD (135 atoms): 2,853 s on 16 vCPUs (AMD EPYC).", "anneals by molecular dynamics, and relaxations with a learned potential, and not DFT (114 atoms): 107 s on one shared H100.", "relaxations with a learned potential, and not DFT (114 atoms): 1 s on one shared H100.", "rev-vdW-DF2 relaxation of a slab in our DFT code, 4 runs (114 atoms): 42 to 76 s each on 16 vCPUs (AMD EPYC).", "rev-vdW-DF2 single point on a slab in our DFT code, with a search for lower electronic states, 3 runs (114 atoms): 54 to 390 s each on 16 vCPUs (AMD EPYC).", "a search for a fragment's poses with the learned potential PET-MAD (127 atoms): 819 s on 16 vCPUs (AMD EPYC).", "a search for a step's saddles with the learned potential PET-MAD, 2 runs (127 to 133 atoms): 2,394 to 3,757 s each on 16 vCPUs (AMD EPYC).", "a search for a fragment's poses among spectators with the learned potential PET-MAD (133 atoms): 1,194 s on 16 vCPUs (AMD EPYC).", "rev-vdW-DF2 search for a saddle and its ends in our DFT code, with the learned potential PET-MAD choosing the steps (133 atoms): 5,079 s on 16 vCPUs (Intel Xeon).", "r²SCAN+rVV10 single point on a slab in our DFT code, with a search for lower electronic states (114 atoms): 431 s on 16 vCPUs (Intel Xeon).", "optB88-vdW single point on a slab in our DFT code, with a search for lower electronic states (114 atoms): 88 s on 16 vCPUs (Intel Xeon).", "RPBE single point on a slab in our DFT code, with a search for lower electronic states (114 atoms): 103 s on 16 vCPUs (Intel Xeon).", "rev-vdW-DF2 single point on a slab in our DFT code, with a search for lower electronic states (133 atoms): 743 s on 32 vCPUs (Intel Xeon).", "r²SCAN+rVV10 single point on a slab in our DFT code, with a search for lower electronic states (133 atoms): 584 s on 32 vCPUs (Intel Xeon).", "optB88-vdW single point on a slab in our DFT code, with a search for lower electronic states (133 atoms): 348 s on 32 vCPUs (AMD EPYC).", "RPBE single point on a slab in our DFT code, with a search for lower electronic states (133 atoms): 379 s on 32 vCPUs (Intel Xeon).", "rev-vdW-DF2 force constants of an adsorbate by finite differences in our DFT code, 4 runs (133 atoms): 1,029 to 2,507 s each on 16 vCPUs (Intel Xeon)."]}